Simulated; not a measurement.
{"material": "NbNi₃ on 3C-SiC(001)", "family": "contacts to silicon carbide", "design": {"semiconductor": "3C-SiC", "face": "(001)", "contact": "NbNi3"}, "name": "NbNi₃ on 3C-SiC(001)", "semiconductor": "3C-SiC", "semiconductor_face": "(001)", "contact": "NbNi3", "contact_structure": "relaxed from COD 1522733", "contact_space_group": "Pmmn", "spin": "none, so any magnetic order is left out", "terminating_element": null, "segregated_element": null, "method": "Periodic cells of alternating semiconductor and contact, each with two interfaces and its own orientation of the contact, which takes the strain. The learned potential PET-MAD chose each cell's endings and arrangement. Our DFT code then relaxed all but the semiconductor's middle in r²SCAN (PAW, 480 eV). A barrier joins r²SCAN's Fermi level to the bulk's HSE06 band edges through the electrostatic potential in that middle, with spin–orbit coupling in the valence edge. It and the interface energy are means of the cell's two interfaces. The interface energy is against the bulk semiconductor and the strained contact, whose strain energy is the learned potential's, at the chemical potentials given, which are in the middle of any range that is left free, and against the pure element for any added atoms. That with no reservoir has each cell at the potentials that favour it least, of those that the two crystals allow. A relaxation has settled once its forces are under 0.12 eV/Å and the next step promises under 0.03 eV, or once they are under 0.35 eV/Å and two steps have gained under 0.03 eV.", "check_against_measurements": {"summary": "This method failed its comparison with measurements on such contacts. Against 8 published barriers of cleanly laid or reacted contacts on bare 6H-SiC, it was 0.39 eV off (root mean square), and 0.18 eV too high on average. Seven more, on oxygen-covered 3C-SiC, were 0.71 eV too low. Over all 15, the difference between two contacts was 0.51 eV off, which is worse than the 0.41 eV of predicting none, and had the right sign in only 12 of 23 pairs that differ by 0.2 eV or more. Most compounds, and interface energies, are unchecked. The calculated gaps are 0.11 to 0.14 eV under the measured ones in Hara's thesis (Kyoto University). So these values are this method's, and aren't known to be a real contact's.", "properties": {}}, "notes": ["with one cell, the barrier is that of the arrangement found, and another search could give a different one", "every interface is clean and at 0 K; the search lets the outer 3 to 4 Å of each crystal mix, which for a reactive metal can take up most or all of the contact, as that may be only 11 Å thick", "the search is short and can miss the lowest arrangement, and the barriers have no image lowering or band bending", "the k-mesh is shifted to leave out the zone's centre, so states at a band's very edge aren't sampled; a negative barrier means that the Fermi level lies in the band, and its size is rough", "VASP supplied the band edges' small steps from the k-mesh to the true extrema, and the spin–orbit shift"], "electron_barrier_eV": 0.9, "hole_barrier_eV": 1.32, "hse06_band_gap_eV": 2.22, "interface_energy_J_per_m2": 1.23, "interface_energy_with_no_reservoir_J_per_m2": 1.69, "values_are": "means over the cells", "cells_without_a_result": 0, "barrier_standard_error_eV": 0.27, "barrier_standard_error_is": "from the 0.27 eV by which such a contact's cells usually scatter", "chemical_potentials_against_the_elements_eV": {"Si": -0.36, "C": -0.36, "Nb": -0.56, "Ni": -0.19}, "cells": [{"contact_face": "(010)", "contact_strains_percent": [3.3, -3.5], "area_angstrom2": 37.9, "formula": "C36Nb10Ni34Si40", "electron_barrier_eV": 0.9, "hole_barrier_eV": 1.32, "interface_energy_J_per_m2": 1.23, "k_mesh": [4, 4, 1], "largest_force_eV_per_angstrom": 0.07, "relaxation_settled": true, "thickest_mixed_layer_angstrom": 0.0, "contact_atoms": 44, "contact_atoms_over_3.6_angstrom_from_the_semiconductors": 28, "structure_from_the_learned_potential": {"lattice_angstrom": [[6.157, 0.0, 0.0], [0.0, 6.157, 0.0], [3.075, 3.062, 35.515]], "species": ["Ni", "Ni", "Ni", "Ni", "Nb", "Nb", "Ni", "Ni", "Ni", "Ni", "Ni", "Ni", "Si", "Si", "Si", "Si", "C", "C", "C", "C", "Si", "Si", "Si", "Si", "C", "C", "C", "C", "Si", "Si", "Si", "Si", "C", "C", "C", "C", "Si", "Si", "Si", "Si", "C", "C", "C", "C", "Si", "Si", "Si", "Si", "C", "C", "C", "C", "Si", "Si", "Si", "Si", "C", "C", "C", "C", "Si", "Si", "Si", "Si", "C", "C", "C", "C", "Si", "Si", "Si", "Si", "C", "C", "C", "C", "Si", "Si", "Si", "Si", "C", "C", "C", "C", "Si", "Si", "Si", "Si", "Ni", "Ni", "Ni", "Ni", "Ni", "Ni", "Nb", "Nb", "Ni", "Ni", "Ni", "Ni", "Ni", "Ni", "Nb", "Nb", "Ni", "Ni", "Ni", "Ni", "Ni", "Ni", "Nb", "Nb", "Ni", "Ni", "Ni", "Ni", "Ni", "Ni", "Nb", "Nb"], "cartesian_positions_angstrom": [[5.844, 1.217, -14.499], [2.765, 4.296, -14.499], [0.213, 4.838, -14.491], [3.291, 1.759, -14.491], [4.283, 5.831, -13.217], [1.204, 2.752, -13.217], [4.79, 3.222, -13.17], [1.712, 0.144, -13.17], [3.264, 1.728, -12.046], [0.186, 4.806, -12.046], [5.928, 1.21, -12.004], [2.85, 4.288, -12.004], [1.547, 1.541, -10.468], [4.626, 4.619, -10.468], [1.504, 4.625, -10.296], [4.582, 1.546, -10.296], [4.63, 3.108, -9.263], [1.552, 0.03, -9.264], [1.529, 3.06, -9.252], [4.607, 6.138, -9.253], [3.078, 3.085, -8.179], [6.157, 0.005, -8.18], [3.078, 6.159, -8.169], [6.157, 3.081, -8.168], [3.082, 1.545, -7.083], [0.003, 4.624, -7.082], [3.073, 4.62, -7.08], [6.151, 1.54, -7.082], [4.618, 4.62, -5.993], [1.538, 1.542, -5.994], [4.617, 1.541, -5.99], [1.538, 4.619, -5.989], [1.54, 0.003, -4.9], [1.538, 3.079, -4.898], [4.617, 0.001, -4.899], [4.618, 3.08, -4.899], [3.079, 3.079, -3.81], [3.079, 0.0, -3.81], [6.157, 3.079, -3.81], [6.157, 0.0, -3.81], [3.079, 4.618, -2.721], [3.079, 1.539, -2.721], [6.157, 4.618, -2.721], [6.157, 1.539, -2.721], [4.618, 1.539, -1.633], [4.618, 4.618, -1.633], [1.539, 1.539, -1.633], [1.539, 4.618, -1.633], [4.618, 3.079, -0.544], [4.618, 0.0, -0.544], [1.539, 3.079, -0.544], [1.539, 0.0, -0.544], [0.0, 0.0, 0.544], [0.0, 3.079, 0.544], [3.079, 0.0, 0.544], [3.079, 3.079, 0.544], [0.0, 1.539, 1.633], [0.0, 4.618, 1.633], [3.079, 1.539, 1.633], [3.079, 4.618, 1.633], [1.539, 4.618, 2.721], [1.539, 1.539, 2.721], [4.618, 4.618, 2.721], [4.618, 1.539, 2.721], [1.539, 0.0, 3.81], [1.539, 3.079, 3.81], [4.618, 0.0, 3.81], [4.618, 3.079, 3.81], [3.079, 3.076, 4.899], [3.079, -0.002, 4.904], [6.158, 3.076, 4.903], [6.157, -0.003, 4.9], [6.156, 1.532, 5.99], [3.077, 4.61, 5.991], [3.081, 1.542, 5.993], [0.002, 4.62, 5.992], [1.538, 1.534, 7.078], [4.617, 4.613, 7.079], [1.542, 4.614, 7.089], [4.621, 1.535, 7.089], [1.516, 3.065, 8.16], [4.594, 6.143, 8.161], [4.642, 3.087, 8.173], [1.564, 0.008, 8.174], [3.082, 3.04, 9.202], [0.004, 6.118, 9.202], [6.155, 3.083, 9.376], [3.077, 0.005, 9.377], [5.813, 1.304, 10.906], [2.735, 4.383, 10.906], [0.179, 4.799, 10.95], [3.258, 1.72, 10.95], [1.673, 0.167, 12.073], [4.752, 3.245, 12.073], [4.279, 5.815, 12.123], [1.2, 2.736, 12.123], [3.288, 1.743, 13.395], [0.21, 4.822, 13.395], [5.823, 1.217, 13.403], [2.745, 4.296, 13.403], [1.263, 2.802, 14.659], [4.341, 5.88, 14.659], [1.764, 0.228, 14.637], [4.843, 3.307, 14.637], [2.752, 4.287, 15.932], [5.83, 1.208, 15.932], [0.212, 4.824, 15.947], [3.29, 1.746, 15.947], [1.702, 0.157, 17.208], [4.78, 3.236, 17.208], [1.191, 2.726, 17.21], [4.27, 5.805, 17.21], [0.212, 4.823, 18.472], [3.291, 1.745, 18.472], [2.752, 4.286, 18.487], [5.83, 1.207, 18.487], [1.265, 2.799, 19.759], [4.344, 5.878, 19.759], [1.769, 0.223, 19.784], [4.848, 3.301, 19.784]]}, "structure_relaxed_in_r2scan": {"lattice_angstrom": [[6.157, 0.0, 0.0], [0.0, 6.157, 0.0], [3.085, 3.056, 35.544]], "species": ["Ni", "Ni", "Ni", "Ni", "Nb", "Nb", "Ni", "Ni", "Ni", "Ni", "Ni", "Ni", "Si", "Si", "Si", "Si", "C", "C", "C", "C", "Si", "Si", "Si", "Si", "C", "C", "C", "C", "Si", "Si", "Si", "Si", "C", "C", "C", "C", "Si", "Si", "Si", "Si", "C", "C", "C", "C", "Si", "Si", "Si", "Si", "C", "C", "C", "C", "Si", "Si", "Si", "Si", "C", "C", "C", "C", "Si", "Si", "Si", "Si", "C", "C", "C", "C", "Si", "Si", "Si", "Si", "C", "C", "C", "C", "Si", "Si", "Si", "Si", "C", "C", "C", "C", "Si", "Si", "Si", "Si", "Ni", "Ni", "Ni", "Ni", "Ni", "Ni", "Nb", "Nb", "Ni", "Ni", "Ni", "Ni", "Ni", "Ni", "Nb", "Nb", "Ni", "Ni", "Ni", "Ni", "Ni", "Ni", "Nb", "Nb", "Ni", "Ni", "Ni", "Ni", "Ni", "Ni", "Nb", "Nb"], "cartesian_positions_angstrom": [[5.82, 1.224, -14.518], [2.742, 4.302, -14.518], [0.203, 4.849, -14.515], [3.281, 1.77, -14.515], [4.26, 5.814, -13.224], [1.181, 2.735, -13.224], [4.784, 3.224, -13.206], [1.705, 0.145, -13.206], [3.273, 1.737, -12.042], [0.194, 4.816, -12.042], [5.93, 1.19, -12.019], [2.851, 4.268, -12.019], [1.548, 1.54, -10.454], [4.626, 4.619, -10.454], [1.515, 4.622, -10.284], [4.594, 1.544, -10.284], [4.631, 3.104, -9.268], [1.552, 0.026, -9.268], [1.531, 3.056, -9.26], [4.61, 6.134, -9.259], [3.079, 3.082, -8.181], [6.158, 0.004, -8.18], [3.08, 6.157, -8.167], [6.159, 3.078, -8.168], [3.084, 1.543, -7.085], [0.006, 4.622, -7.085], [3.074, 4.617, -7.083], [6.153, 1.538, -7.083], [4.619, 4.619, -5.994], [1.54, 1.54, -5.994], [4.618, 1.54, -5.989], [1.539, 4.619, -5.989], [1.54, 0.001, -4.902], [1.539, 3.078, -4.902], [4.618, -0.0, -4.902], [4.619, 3.08, -4.902], [3.079, 3.079, -3.81], [3.079, 0.0, -3.81], [6.157, 3.079, -3.81], [6.157, 0.0, -3.81], [3.079, 4.618, -2.721], [3.079, 1.539, -2.721], [6.157, 4.618, -2.721], [6.157, 1.539, -2.721], [4.618, 1.539, -1.633], [4.618, 4.618, -1.633], [1.539, 1.539, -1.633], [1.539, 4.618, -1.633], [4.618, 3.079, -0.544], [4.618, 0.0, -0.544], [1.539, 3.079, -0.544], [1.539, 0.0, -0.544], [0.0, 0.0, 0.544], [0.0, 3.079, 0.544], [3.079, 0.0, 0.544], [3.079, 3.079, 0.544], [0.0, 1.539, 1.633], [0.0, 4.618, 1.633], [3.079, 1.539, 1.633], [3.079, 4.618, 1.633], [1.539, 4.618, 2.721], [1.539, 1.539, 2.721], [4.618, 4.618, 2.721], [4.618, 1.539, 2.721], [1.539, 0.0, 3.81], [1.539, 3.079, 3.81], [4.618, 0.0, 3.81], [4.618, 3.079, 3.81], [3.078, 3.078, 4.898], [3.079, 0.0, 4.902], [6.157, 3.079, 4.902], [6.157, -0.001, 4.898], [6.154, 1.534, 5.99], [3.076, 4.613, 5.99], [3.08, 1.544, 5.992], [0.002, 4.623, 5.992], [1.537, 1.54, 7.074], [4.615, 4.618, 7.074], [1.541, 4.616, 7.087], [4.619, 1.538, 7.087], [1.513, 3.069, 8.166], [4.592, 6.147, 8.165], [4.641, 3.09, 8.173], [1.562, 0.011, 8.173], [3.081, 3.052, 9.189], [0.002, 6.13, 9.189], [6.154, 3.085, 9.359], [3.076, 0.006, 9.359], [5.796, 1.309, 10.921], [2.718, 4.388, 10.921], [0.188, 4.809, 10.946], [3.267, 1.73, 10.946], [1.672, 0.163, 12.107], [4.751, 3.242, 12.107], [4.262, 5.795, 12.124], [1.184, 2.717, 12.124], [3.296, 1.739, 13.416], [0.218, 4.818, 13.416], [5.828, 1.2, 13.419], [2.75, 4.278, 13.419], [1.288, 2.797, 14.676], [4.367, 5.876, 14.676], [1.776, 0.214, 14.65], [4.854, 3.292, 14.65], [2.76, 4.278, 15.938], [5.839, 1.199, 15.938], [0.215, 4.814, 15.962], [3.293, 1.735, 15.962], [1.696, 0.149, 17.221], [4.774, 3.228, 17.221], [1.188, 2.72, 17.221], [4.267, 5.798, 17.221], [0.204, 4.825, 18.481], [3.282, 1.746, 18.481], [2.746, 4.292, 18.504], [5.825, 1.213, 18.504], [1.266, 2.819, 19.766], [4.344, 5.898, 19.766], [1.761, 0.228, 19.793], [4.84, 3.307, 19.793]]}}], "notes_on_the_results": {"notes": ["the search could add or remove atoms at the chemical potentials given, as if from a reservoir, and the interface energy includes what that gained; had the two crystals been their only source, with pure elements left over, the same cells would give 1.69 J/m², or less if those elements reacted in turn"]}, "run_times": ["structure search with the learned potential PET-MAD, 2 runs (120 to 121 atoms): 1,070 to 1,083 s each on 16 vCPUs (AMD EPYC).", "r²SCAN relaxation in our DFT code (120 atoms): 52 s on 16 vCPUs (AMD EPYC).", "r²SCAN single point in our DFT code (120 atoms): 456 s on 16 vCPUs (Intel Xeon)."]}